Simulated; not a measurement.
{"material": "TiCu₂Al on Ge(001)", "family": "metallic compounds on silicon and germanium", "design": {"semiconductor": "Ge", "face": "(001)", "contact": "TiCu2Al"}, "name": "TiCu₂Al on Ge(001)", "semiconductor": "Ge", "semiconductor_face": "(001)", "contact": "TiCu2Al", "contact_structure": "relaxed from COD 1541231", "contact_space_group": "Fm-3m", "spin": "none, so any magnetic order is left out", "terminating_element": null, "segregated_element": null, "method": "Periodic cells of alternating semiconductor and contact, each with two interfaces and its own orientation of the contact, which takes the strain. The learned potential PET-MAD chose each cell's endings and arrangement. Our DFT code then relaxed all but the semiconductor's middle in r²SCAN (PAW, 480 eV). A barrier joins r²SCAN's Fermi level to the bulk's HSE06 band edges through the electrostatic potential in that middle, with spin–orbit coupling in the valence edge. It and the interface energy are means of the cell's two interfaces. The interface energy is against the bulk semiconductor and the strained contact, whose strain energy is the learned potential's, at the chemical potentials given, which are in the middle of any range that is left free, and against the pure element for any added atoms. That with no reservoir has each cell at the potentials that favour it least, of those that the two crystals allow. A relaxation has settled once its forces are under 0.12 eV/Å and the next step promises under 0.03 eV, or once they are under 0.35 eV/Å and two steps have gained under 0.03 eV.", "check_against_measurements": {"summary": "This method failed its comparison with measurements on such contacts. Against published barriers of 12 compound contacts on Si and Ge, half of them sputtered nitrides and most with one reading, it was 0.30 eV off (root mean square). The difference between two contacts was 0.36 eV off, which is worse than the 0.26 eV of predicting none, and had the right sign in only 7 of 18 pairs that differ by 0.2 eV or more. Three of the nitrides, including the worst miss, had an amorphous layer at the interface, which the calculation lacks, but it fails without them too. SiGe and interface energies are unchecked. So these values are this method's, and aren't known to be a real contact's.", "properties": {}}, "known_limit": "In the comparison with measurements, six of the seven contacts on Ge whose electron barriers were calculated under 0.35 eV measure 0.49 to 0.60 eV. So a low calculated electron barrier on Ge, or a high one for holes, is probably not a real contact's.", "notes": ["every interface is clean and at 0 K; the search lets the outer 3 to 4 Å of each crystal mix, which for a reactive metal can take up most or all of the contact, as that may be only 11 Å thick", "the search is short and can miss the lowest arrangement, and the barriers have no image lowering or band bending", "the k-mesh is shifted to leave out the zone's centre, so states at a band's very edge aren't sampled; a negative barrier means that the Fermi level lies in the band, and its size is rough", "VASP supplied the band edges' small steps from the k-mesh to the true extrema, and the spin–orbit shift"], "caution": "Some of these results are doubtful; see the notes after them.", "electron_barrier_eV": 0.32, "hole_barrier_eV": 0.33, "hse06_band_gap_eV": 0.65, "interface_energy_J_per_m2": 0.98, "interface_energy_with_no_reservoir_J_per_m2": 1.21, "values_are": "means over the cells", "cells_without_a_result": 0, "barrier_standard_error_eV": 0.1, "barrier_standard_error_is": "from these cells' scatter", "chemical_potentials_against_the_elements_eV": {"Ge": 0.0, "Ti": -0.46, "Cu": -0.23, "Al": -0.46}, "cells": [{"contact_face": "(100)", "contact_strains_percent": [-5.1, -5.1], "area_angstrom2": 64.4, "formula": "Al20Cu32Ge60Ti20", "electron_barrier_eV": 0.04, "hole_barrier_eV": 0.61, "interface_energy_J_per_m2": 0.87, "k_mesh": [4, 4, 1], "largest_force_eV_per_angstrom": 0.019, "relaxation_settled": true, "thickest_mixed_layer_angstrom": 0.0, "contact_atoms": 72, "contact_atoms_over_3.6_angstrom_from_the_semiconductors": 48, "structure_from_the_learned_potential": {"lattice_angstrom": [[8.027, 0.0, 0.0], [0.0, 8.027, 0.0], [-4.028, -0.018, 36.336]], "species": ["Al", "Ti", "Al", "Ti", "Al", "Al", "Ti", "Ti", "Cu", "Cu", "Cu", "Cu", "Cu", "Cu", "Cu", "Cu", "Al", "Al", "Al", "Al", "Ti", "Ti", "Ti", "Ti", "Ge", "Ge", "Ge", "Ge", "Ge", "Ge", "Ge", "Ge", "Ge", "Ge", "Ge", "Ge", "Ge", "Ge", "Ge", "Ge", "Ge", "Ge", "Ge", "Ge", "Ge", "Ge", "Ge", "Ge", "Ge", "Ge", "Ge", "Ge", "Ge", "Ge", "Ge", "Ge", "Ge", "Ge", "Ge", "Ge", "Ge", "Ge", "Ge", "Ge", "Ge", "Ge", "Ge", "Ge", "Ge", "Ge", "Ge", "Ge", "Ge", "Ge", "Ge", "Ge", "Ge", "Ge", "Ge", "Ge", "Ge", "Ge", "Ge", "Ge", "Ti", "Ti", "Ti", "Ti", "Al", "Al", "Al", "Al", "Cu", "Cu", "Cu", "Cu", "Cu", "Cu", "Cu", "Cu", "Ti", "Ti", "Al", "Al", "Al", "Al", "Ti", "Ti", "Cu", "Cu", "Cu", "Cu", "Cu", "Cu", "Cu", "Cu", "Ti", "Ti", "Ti", "Ti", "Al", "Al", "Al", "Al", "Cu", "Cu", "Cu", "Cu", "Cu", "Cu", "Cu", "Cu"], "cartesian_positions_angstrom": [[6.024, 4.017, -14.973], [4.018, 2.01, -14.983], [2.011, 8.03, -14.973], [8.031, 6.024, -14.983], [2.011, 4.017, -14.972], [6.024, 8.03, -14.972], [8.031, 2.01, -14.982], [4.018, 6.024, -14.982], [2.012, 2.009, -13.417], [6.026, 6.022, -13.417], [6.024, 2.01, -13.417], [2.011, 6.022, -13.417], [8.032, 4.018, -13.326], [8.033, 8.03, -13.326], [4.02, 4.017, -13.326], [4.019, 8.031, -13.326], [8.033, 2.013, -11.809], [4.019, 6.026, -11.809], [8.033, 6.026, -11.808], [4.019, 2.013, -11.808], [2.012, 4.017, -11.687], [6.025, 8.03, -11.687], [2.012, 8.03, -11.686], [6.025, 4.017, -11.686], [2.012, 2.008, -10.0], [2.013, 6.021, -10.0], [6.026, 6.021, -10.0], [6.026, 2.008, -10.0], [6.029, 4.015, -8.533], [2.015, 8.028, -8.533], [2.015, 4.015, -8.533], [6.029, 8.028, -8.533], [8.034, 4.016, -7.121], [8.034, 8.03, -7.121], [4.02, 8.03, -7.121], [4.021, 4.016, -7.121], [4.015, 6.023, -5.688], [4.015, 2.009, -5.687], [0.002, 6.023, -5.688], [0.002, 2.009, -5.688], [6.02, 2.007, -4.257], [6.02, 6.02, -4.257], [2.007, 2.007, -4.257], [2.007, 6.02, -4.257], [6.02, 4.013, -2.838], [6.02, 8.027, -2.838], [2.007, 4.013, -2.838], [2.007, 8.027, -2.838], [0.0, 0.0, -1.419], [0.0, 4.013, -1.419], [4.013, 0.0, -1.419], [4.013, 4.013, -1.419], [0.0, 2.007, 0.0], [0.0, 6.02, 0.0], [4.013, 2.007, 0.0], [4.013, 6.02, 0.0], [2.007, 6.02, 1.419], [2.007, 2.007, 1.419], [6.02, 6.02, 1.419], [6.02, 2.007, 1.419], [2.007, 8.027, 2.838], [2.007, 4.013, 2.838], [6.02, 8.027, 2.838], [6.02, 4.013, 2.838], [4.013, 4.013, 4.257], [4.013, 0.0, 4.257], [8.027, 4.013, 4.257], [8.027, 0.0, 4.257], [4.01, 6.02, 5.687], [4.01, 2.006, 5.687], [8.023, 6.02, 5.687], [8.023, 2.007, 5.687], [2.002, 6.014, 7.119], [6.016, 6.014, 7.119], [2.002, 2.001, 7.118], [6.016, 2.001, 7.118], [6.011, 8.021, 8.532], [1.998, 8.021, 8.532], [1.998, 4.006, 8.532], [6.011, 4.006, 8.532], [4.003, 3.995, 9.99], [8.016, 3.993, 9.99], [4.003, 8.006, 9.99], [8.016, 8.008, 9.99], [1.992, 8.014, 11.681], [1.992, 4.0, 11.681], [6.005, 8.014, 11.681], [6.005, 4.0, 11.681], [4.001, 1.992, 11.804], [8.014, 6.006, 11.804], [8.014, 1.992, 11.807], [4.001, 6.006, 11.807], [6.007, 1.994, 13.323], [6.01, 6.007, 13.323], [1.997, 1.994, 13.323], [1.994, 6.007, 13.323], [8.012, 3.999, 13.416], [3.999, 3.995, 13.416], [8.012, 8.009, 13.416], [3.999, 8.012, 13.415], [4.001, 6.004, 14.972], [8.014, 1.991, 14.972], [6.008, 3.999, 14.971], [6.008, 8.012, 14.971], [1.994, 3.999, 14.971], [1.994, 8.012, 14.971], [8.014, 6.004, 14.976], [4.001, 1.991, 14.976], [1.994, 1.991, 16.57], [1.996, 6.004, 16.57], [6.01, 1.991, 16.57], [6.007, 6.005, 16.57], [8.015, 3.996, 16.562], [8.015, 8.012, 16.562], [4.002, 3.999, 16.562], [4.002, 8.01, 16.562], [6.009, 8.012, 18.165], [6.009, 3.998, 18.165], [1.995, 8.012, 18.165], [1.995, 3.998, 18.165], [4.002, 1.992, 18.165], [4.002, 6.005, 18.167], [8.016, 1.992, 18.167], [8.016, 6.005, 18.165], [8.016, 8.012, 19.761], [8.015, 4.0, 19.761], [4.002, 8.013, 19.761], [4.003, 3.998, 19.761], [6.01, 1.992, 19.772], [6.011, 6.005, 19.772], [1.998, 1.991, 19.772], [1.996, 6.005, 19.772]]}, "structure_relaxed_in_r2scan": {"lattice_angstrom": [[8.027, 0.0, 0.0], [0.0, 8.027, 0.0], [-4.031, -0.014, 36.367]], "species": ["Al", "Ti", "Al", "Ti", "Al", "Al", "Ti", "Ti", "Cu", "Cu", "Cu", "Cu", "Cu", "Cu", "Cu", "Cu", "Al", "Al", "Al", "Al", "Ti", "Ti", "Ti", "Ti", "Ge", "Ge", "Ge", "Ge", "Ge", "Ge", "Ge", "Ge", "Ge", "Ge", "Ge", "Ge", "Ge", "Ge", "Ge", "Ge", "Ge", "Ge", "Ge", "Ge", "Ge", "Ge", "Ge", "Ge", "Ge", "Ge", "Ge", "Ge", "Ge", "Ge", "Ge", "Ge", "Ge", "Ge", "Ge", "Ge", "Ge", "Ge", "Ge", "Ge", "Ge", "Ge", "Ge", "Ge", "Ge", "Ge", "Ge", "Ge", "Ge", "Ge", "Ge", "Ge", "Ge", "Ge", "Ge", "Ge", "Ge", "Ge", "Ge", "Ge", "Ti", "Ti", "Ti", "Ti", "Al", "Al", "Al", "Al", "Cu", "Cu", "Cu", "Cu", "Cu", "Cu", "Cu", "Cu", "Ti", "Ti", "Al", "Al", "Al", "Al", "Ti", "Ti", "Cu", "Cu", "Cu", "Cu", "Cu", "Cu", "Cu", "Cu", "Ti", "Ti", "Ti", "Ti", "Al", "Al", "Al", "Al", "Cu", "Cu", "Cu", "Cu", "Cu", "Cu", "Cu", "Cu"], "cartesian_positions_angstrom": [[6.025, 4.016, -14.964], [4.018, 2.009, -14.98], [2.012, 8.029, -14.964], [8.032, 6.023, -14.98], [2.012, 4.016, -14.964], [6.025, 8.029, -14.964], [8.032, 2.009, -14.98], [4.018, 6.023, -14.98], [2.012, 2.009, -13.407], [6.025, 6.022, -13.407], [6.025, 2.009, -13.407], [2.011, 6.023, -13.407], [8.032, 4.016, -13.3], [8.032, 8.029, -13.3], [4.019, 4.016, -13.3], [4.018, 8.03, -13.3], [8.031, 2.01, -11.771], [4.018, 6.023, -11.771], [8.031, 6.023, -11.771], [4.018, 2.01, -11.771], [2.011, 4.016, -11.666], [6.025, 8.03, -11.666], [2.011, 8.03, -11.666], [6.025, 4.016, -11.666], [2.011, 2.008, -9.976], [2.011, 6.021, -9.976], [6.024, 6.021, -9.976], [6.025, 2.008, -9.976], [6.023, 4.014, -8.531], [2.009, 8.028, -8.531], [2.009, 4.014, -8.531], [6.022, 8.027, -8.53], [8.029, 4.014, -7.116], [8.029, 8.027, -7.116], [4.016, 8.027, -7.116], [4.016, 4.014, -7.116], [4.014, 6.02, -5.69], [4.014, 2.007, -5.69], [0.001, 6.02, -5.69], [0.001, 2.007, -5.69], [6.02, 2.007, -4.257], [6.02, 6.02, -4.257], [2.007, 2.007, -4.257], [2.007, 6.02, -4.257], [6.02, 4.013, -2.838], [6.02, 8.027, -2.838], [2.007, 4.013, -2.838], [2.007, 8.027, -2.838], [0.0, 0.0, -1.419], [0.0, 4.013, -1.419], [4.013, 0.0, -1.419], [4.013, 4.013, -1.419], [0.0, 2.007, 0.0], [0.0, 6.02, 0.0], [4.013, 2.007, 0.0], [4.013, 6.02, 0.0], [2.007, 6.02, 1.419], [2.007, 2.007, 1.419], [6.02, 6.02, 1.419], [6.02, 2.007, 1.419], [2.007, 8.027, 2.838], [2.007, 4.013, 2.838], [6.02, 8.027, 2.838], [6.02, 4.013, 2.838], [4.013, 4.013, 4.257], [4.013, 0.0, 4.257], [8.027, 4.013, 4.257], [8.027, 0.0, 4.257], [4.011, 6.02, 5.689], [4.011, 2.006, 5.689], [8.024, 6.02, 5.689], [8.024, 2.006, 5.689], [2.003, 6.019, 7.114], [6.017, 6.019, 7.114], [2.003, 2.006, 7.114], [6.017, 2.006, 7.114], [6.013, 8.025, 8.527], [2.0, 8.025, 8.527], [2.0, 4.012, 8.527], [6.013, 4.012, 8.527], [4.005, 4.004, 9.974], [8.018, 4.003, 9.974], [4.005, 8.016, 9.974], [8.018, 8.017, 9.974], [1.994, 8.017, 11.66], [1.994, 4.004, 11.66], [6.007, 8.017, 11.66], [6.007, 4.004, 11.66], [4.001, 1.997, 11.765], [8.014, 6.01, 11.765], [8.014, 1.997, 11.766], [4.001, 6.01, 11.766], [6.007, 1.997, 13.293], [6.008, 6.01, 13.293], [1.995, 1.997, 13.293], [1.993, 6.01, 13.293], [8.014, 4.003, 13.4], [4.001, 4.002, 13.4], [8.014, 8.015, 13.4], [4.001, 8.016, 13.4], [4.0, 6.009, 14.971], [8.014, 1.996, 14.971], [6.007, 4.003, 14.955], [6.007, 8.016, 14.955], [1.994, 4.003, 14.955], [1.994, 8.016, 14.955], [8.014, 6.009, 14.972], [4.0, 1.996, 14.972], [1.993, 1.996, 16.574], [1.994, 6.009, 16.574], [6.008, 1.995, 16.574], [6.007, 6.009, 16.574], [8.014, 4.002, 16.557], [8.014, 8.016, 16.557], [4.0, 4.003, 16.557], [4.001, 8.015, 16.557], [6.007, 8.015, 18.178], [6.007, 4.002, 18.178], [1.994, 8.015, 18.178], [1.994, 4.002, 18.178], [4.001, 1.996, 18.177], [4.001, 6.009, 18.178], [8.014, 1.996, 18.178], [8.014, 6.009, 18.177], [8.014, 8.015, 19.782], [8.014, 4.002, 19.782], [4.001, 8.016, 19.782], [4.001, 4.002, 19.782], [6.007, 1.995, 19.799], [6.008, 6.008, 19.799], [1.995, 1.995, 19.799], [1.994, 6.009, 19.799]]}}, {"contact_face": "(110)", "contact_strains_percent": [0.7, -5.1], "area_angstrom2": 96.6, "formula": "Al28Cu56Ge91Ti29", "electron_barrier_eV": 0.5, "hole_barrier_eV": 0.15, "interface_energy_J_per_m2": 1.08, "depth_of_the_deepest_atom_whose_bonding_differs_from_the_bulks_angstrom": 4.1, "k_mesh": [6, 2, 1], "largest_force_eV_per_angstrom": 0.06, "relaxation_settled": true, "thickest_mixed_layer_angstrom": 0.5, "contact_atoms": 113, "contact_atoms_over_3.6_angstrom_from_the_semiconductors": 80, "structure_from_the_learned_potential": {"lattice_angstrom": [[4.013, 4.013, 0.0], [-12.04, 12.04, 0.0], [5.203, -5.574, 37.274]], "species": ["Cu", "Ti", "Cu", "Cu", "Ti", "Al", "Al", "Cu", "Cu", "Ti", "Al", "Cu", "Al", "Ti", "Cu", "Cu", "Cu", "Al", "Cu", "Ti", "Cu", "Al", "Al", "Cu", "Al", "Ti", "Cu", "Cu", "Ti", "Cu", "Cu", "Ti", "Ge", "Ge", "Ge", "Ge", "Ge", "Ge", "Ge", "Ti", "Ge", "Ge", "Ge", "Ge", "Ge", "Ge", "Ge", "Ge", "Ge", "Ge", "Ge", "Ge", "Ge", "Ge", "Ge", "Ge", "Ge", "Ge", "Ge", "Ge", "Ge", "Ge", "Ge", "Ge", "Ge", "Ge", "Ge", "Ge", "Ge", "Ge", "Ge", "Ge", "Ge", "Ge", "Ge", "Ge", "Ge", "Ge", "Ge", "Ge", "Ge", "Ge", "Ge", "Ge", "Ge", "Ge", "Ge", "Ge", "Ge", "Ge", "Ge", "Ge", "Ge", "Ge", "Ge", "Ge", "Ge", "Ge", "Ge", "Ge", "Ge", "Ge", "Ge", "Ge", "Ge", "Ge", "Ge", "Ge", "Ge", "Ge", "Ge", "Ge", "Ge", "Ge", "Ge", "Ge", "Ge", "Ge", "Ge", "Ge", "Ge", "Ge", "Ge", "Ge", "Ti", "Ti", "Cu", "Cu", "Al", "Cu", "Ti", "Al", "Ti", "Cu", "Al", "Al", "Cu", "Cu", "Cu", "Cu", "Cu", "Cu", "Cu", "Ti", "Al", "Cu", "Ti", "Cu", "Al", "Al", "Al", "Cu", "Ti", "Cu", "Cu", "Ti", "Ti", "Ti", "Ti", "Ti", "Cu", "Cu", "Cu", "Cu", "Cu", "Cu", "Cu", "Cu", "Al", "Al", "Al", "Al", "Ti", "Ti", "Ti", "Ti", "Cu", "Cu", "Cu", "Cu", "Cu", "Cu", "Cu", "Cu", "Al", "Al", "Al", "Al", "Ti", "Ti", "Ti", "Ti", "Cu", "Cu", "Cu", "Cu", "Cu", "Cu", "Cu", "Cu", "Al", "Al", "Al", "Al"], "cartesian_positions_angstrom": [[-7.693, 8.05, -14.648], [-6.196, 12.586, -14.491], [-4.66, 5.039, -14.522], [-5.693, 10.043, -14.58], [2.852, 3.527, -14.421], [-8.199, 10.533, -14.469], [0.836, 1.541, -14.401], [-2.705, 7.008, -14.492], [0.312, 4.011, -14.382], [-3.161, 9.554, -14.432], [-5.2, 7.526, -14.432], [-1.672, 2.038, -14.338], [-2.175, 4.537, -14.301], [-0.18, 6.544, -14.29], [-10.654, 11.109, -14.218], [-8.755, 12.994, -14.205], [-7.205, 11.619, -12.444], [-4.685, 11.072, -12.497], [-0.174, 0.471, -12.326], [-6.702, 9.011, -12.426], [1.921, 2.548, -12.276], [-1.695, 8.035, -12.338], [1.321, 5.02, -12.231], [-4.168, 8.517, -12.328], [-7.707, 14.071, -12.201], [-3.749, 6.022, -12.246], [-9.275, 9.437, -12.246], [-3.19, 3.493, -12.151], [-0.626, 2.979, -12.15], [-1.171, 5.531, -12.097], [-6.317, 6.485, -12.094], [-9.712, 12.041, -11.891], [-7.807, 10.504, -10.414], [-5.118, 9.592, -10.317], [1.168, 2.082, -10.078], [-2.414, 5.91, -9.991], [-5.304, 5.849, -10.0], [-6.333, 14.112, -9.976], [-1.595, 2.029, -9.932], [-7.863, 7.972, -9.891], [-6.324, 11.917, -8.82], [1.945, 3.992, -8.608], [-10.223, 12.157, -8.599], [-1.89, 7.914, -8.589], [-2.026, 4.001, -8.488], [-5.69, 7.882, -8.523], [-4.018, 12.052, -7.234], [-8.138, 12.088, -7.158], [3.9, 4.004, -7.102], [-0.006, 4.081, -7.112], [0.017, 7.95, -7.066], [-3.82, 8.044, -7.032], [-8.037, 10.036, -5.743], [-8.032, 14.053, -5.679], [-3.996, 5.991, -5.681], [-4.003, 10.097, -5.698], [-0.012, 2.033, -5.71], [0.002, 6.006, -5.626], [-2.007, 10.033, -4.257], [-6.02, 10.033, -4.257], [2.007, 6.02, -4.257], [-2.007, 6.02, -4.257], [-6.02, 14.047, -4.257], [2.007, 2.007, -4.257], [-6.02, 8.027, -2.838], [-6.02, 12.04, -2.838], [-2.007, 4.013, -2.838], [-2.007, 8.027, -2.838], [-10.033, 12.04, -2.838], [2.007, 4.013, -2.838], [0.0, 8.027, -1.419], [-4.013, 8.027, -1.419], [4.013, 4.013, -1.419], [0.0, 4.013, -1.419], [-4.013, 12.04, -1.419], [-8.027, 12.04, -1.419], [-4.013, 6.02, 0.0], [-4.013, 10.033, 0.0], [0.0, 2.007, 0.0], [0.0, 6.02, 0.0], [-8.027, 10.033, 0.0], [-8.027, 14.047, 0.0], [2.007, 6.02, 1.419], [-2.007, 6.02, 1.419], [-6.02, 14.047, 1.419], [2.007, 2.007, 1.419], [-2.007, 10.033, 1.419], [-6.02, 10.033, 1.419], [-2.007, 4.013, 2.838], [-2.007, 8.027, 2.838], [-10.033, 12.04, 2.838], [2.007, 4.013, 2.838], [-6.02, 8.027, 2.838], [-6.02, 12.04, 2.838], [4.013, 4.013, 4.257], [0.0, 4.013, 4.257], [-4.013, 12.04, 4.257], [-8.027, 12.04, 4.257], [0.0, 8.027, 4.257], [-4.013, 8.027, 4.257], [0.0, 2.005, 5.711], [0.015, 6.03, 5.668], [-8.057, 10.033, 5.721], [-8.045, 14.034, 5.672], [-3.99, 6.02, 5.718], [-4.021, 10.033, 5.631], [-2.054, 10.012, 7.064], [-5.986, 10.048, 7.072], [-2.027, 2.09, 7.129], [-1.935, 6.075, 7.145], [-10.018, 13.951, 7.137], [-6.097, 13.986, 7.156], [-6.028, 8.02, 8.43], [2.001, 4.007, 8.418], [-1.97, 8.084, 8.589], [-6.071, 11.974, 8.6], [-2.005, 4.099, 8.638], [-10.045, 11.945, 8.659], [-8.001, 8.374, 9.903], [-4.052, 7.659, 9.896], [-4.011, 4.816, 9.986], [0.136, 3.974, 9.939], [3.858, 4.014, 9.952], [-8.035, 11.229, 10.015], [-10.472, 12.443, 11.781], [-1.556, 3.566, 11.789], [-5.008, 9.016, 11.936], [-7.037, 7.015, 11.938], [-8.531, 14.506, 11.995], [0.99, 2.918, 12.041], [-7.546, 9.561, 12.151], [0.516, 5.523, 11.976], [-4.501, 6.467, 12.146], [-0.98, 1.06, 12.043], [-5.5, 11.505, 12.182], [-2.53, 8.535, 12.176], [-1.975, 6.047, 12.149], [-0.076, 7.933, 12.159], [-6.049, 13.992, 12.218], [-7.948, 12.103, 12.21], [-11.504, 11.562, 14.04], [-9.556, 13.48, 14.071], [-0.522, 4.46, 14.03], [-4.011, 10.014, 14.149], [-6.019, 8.009, 14.177], [-2.484, 2.53, 14.058], [2.012, 3.994, 14.172], [-8.505, 8.508, 14.335], [0.004, 1.988, 14.173], [-3.025, 4.996, 14.231], [-9.009, 11.022, 14.295], [-3.533, 7.506, 14.342], [-1.021, 6.988, 14.258], [-6.53, 10.519, 14.366], [-5.502, 5.499, 14.374], [-7.008, 13.049, 14.327], [-4.525, 6.517, 16.482], [-7.52, 9.508, 16.471], [-10.535, 12.525, 16.268], [-1.502, 3.489, 16.24], [-4.015, 4.002, 16.382], [-7.04, 6.995, 16.331], [-10.027, 10.021, 16.49], [-1.008, 0.976, 16.357], [1.011, 3.002, 16.356], [-2.017, 5.995, 16.39], [-5.007, 9.032, 16.331], [-8.023, 12.022, 16.48], [0.502, 5.498, 16.252], [-2.514, 8.51, 16.47], [-5.515, 11.524, 16.465], [-8.526, 14.533, 16.289], [-4.0, 10.002, 18.529], [-7.023, 13.027, 18.627], [2.017, 3.984, 18.504], [-1.0, 7.0, 18.515], [-3.509, 7.487, 18.67], [-6.512, 10.51, 18.627], [-9.531, 13.509, 18.432], [-0.498, 4.486, 18.384], [-2.498, 2.486, 18.39], [-5.5, 5.498, 18.668], [-8.523, 8.499, 18.621], [-11.52, 11.522, 18.433], [-3.005, 4.99, 18.518], [-6.013, 8.001, 18.541], [-9.021, 11.011, 18.621], [0.009, 1.98, 18.494], [-7.529, 9.503, 20.762], [-10.53, 12.518, 20.619], [-1.489, 3.49, 20.553], [-4.514, 6.502, 20.826], [-7.026, 6.996, 20.682], [-10.042, 10.005, 20.823], [-1.004, 0.974, 20.682], [-4.005, 3.988, 20.645], [-2.006, 6.0, 20.649], [-5.017, 9.019, 20.679], [-8.015, 12.019, 20.81], [1.018, 2.987, 20.691], [-2.507, 8.506, 20.814], [-5.514, 11.518, 20.772], [-8.526, 14.52, 20.645], [0.504, 5.485, 20.562]]}, "structure_relaxed_in_r2scan": {"lattice_angstrom": [[4.013, 4.013, 0.0], [-12.04, 12.04, 0.0], [5.214, -5.569, 37.226]], "species": ["Cu", "Ti", "Cu", "Cu", "Ti", "Al", "Al", "Cu", "Cu", "Ti", "Al", "Cu", "Al", "Ti", "Cu", "Cu", "Cu", "Al", "Cu", "Ti", "Cu", "Al", "Al", "Cu", "Al", "Ti", "Cu", "Cu", "Ti", "Cu", "Cu", "Ti", "Ge", "Ge", "Ge", "Ge", "Ge", "Ge", "Ge", "Ti", "Ge", "Ge", "Ge", "Ge", "Ge", "Ge", "Ge", "Ge", "Ge", "Ge", "Ge", "Ge", "Ge", "Ge", "Ge", "Ge", "Ge", "Ge", "Ge", "Ge", "Ge", "Ge", "Ge", "Ge", "Ge", "Ge", "Ge", "Ge", "Ge", "Ge", "Ge", "Ge", "Ge", "Ge", "Ge", "Ge", "Ge", "Ge", "Ge", "Ge", "Ge", "Ge", "Ge", "Ge", "Ge", "Ge", "Ge", "Ge", "Ge", "Ge", "Ge", "Ge", "Ge", "Ge", "Ge", "Ge", "Ge", "Ge", "Ge", "Ge", "Ge", "Ge", "Ge", "Ge", "Ge", "Ge", "Ge", "Ge", "Ge", "Ge", "Ge", "Ge", "Ge", "Ge", "Ge", "Ge", "Ge", "Ge", "Ge", "Ge", "Ge", "Ge", "Ge", "Ge", "Ti", "Ti", "Cu", "Cu", "Al", "Cu", "Ti", "Al", "Ti", "Cu", "Al", "Al", "Cu", "Cu", "Cu", "Cu", "Cu", "Cu", "Cu", "Ti", "Al", "Cu", "Ti", "Cu", "Al", "Al", "Al", "Cu", "Ti", "Cu", "Cu", "Ti", "Ti", "Ti", "Ti", "Ti", "Cu", "Cu", "Cu", "Cu", "Cu", "Cu", "Cu", "Cu", "Al", "Al", "Al", "Al", "Ti", "Ti", "Ti", "Ti", "Cu", "Cu", "Cu", "Cu", "Cu", "Cu", "Cu", "Cu", "Al", "Al", "Al", "Al", "Ti", "Ti", "Ti", "Ti", "Cu", "Cu", "Cu", "Cu", "Cu", "Cu", "Cu", "Cu", "Al", "Al", "Al", "Al"], "cartesian_positions_angstrom": [[-7.706, 8.051, -14.626], [-6.201, 12.575, -14.502], [-4.656, 5.029, -14.495], [-5.707, 10.027, -14.551], [2.857, 3.525, -14.385], [-8.208, 10.526, -14.449], [0.844, 1.527, -14.361], [-2.706, 7.0, -14.467], [0.32, 3.999, -14.361], [-3.162, 9.559, -14.442], [-5.202, 7.52, -14.432], [-1.663, 2.03, -14.301], [-2.169, 4.526, -14.279], [-0.174, 6.53, -14.289], [-10.648, 11.096, -14.18], [-8.753, 12.986, -14.181], [-7.214, 11.622, -12.451], [-4.707, 11.057, -12.494], [-0.188, 0.462, -12.289], [-6.706, 8.952, -12.406], [1.925, 2.538, -12.25], [-1.7, 8.023, -12.343], [1.307, 5.003, -12.202], [-4.161, 8.537, -12.347], [-7.716, 14.062, -12.168], [-3.767, 6.03, -12.238], [-9.289, 9.426, -12.252], [-3.183, 3.479, -12.128], [-0.61, 2.982, -12.142], [-1.19, 5.551, -12.053], [-6.34, 6.448, -12.024], [-9.697, 12.026, -11.877], [-7.817, 10.505, -10.441], [-5.096, 9.56, -10.316], [1.156, 2.077, -10.057], [-2.477, 5.949, -9.947], [-5.248, 5.888, -9.956], [-6.326, 14.108, -9.967], [-1.562, 2.03, -9.919], [-7.933, 7.991, -9.902], [-6.295, 11.913, -8.792], [1.943, 3.992, -8.602], [-10.193, 12.154, -8.596], [-1.923, 7.954, -8.573], [-2.028, 4.013, -8.481], [-5.712, 7.907, -8.53], [-4.025, 12.059, -7.209], [-8.122, 12.09, -7.142], [3.915, 3.996, -7.103], [-0.008, 4.081, -7.102], [0.007, 7.95, -7.061], [-3.847, 8.052, -7.012], [-8.039, 10.042, -5.73], [-8.027, 14.057, -5.671], [-3.998, 5.989, -5.677], [-4.004, 10.099, -5.684], [-0.011, 2.028, -5.709], [0.001, 6.011, -5.62], [-2.007, 10.033, -4.257], [-6.02, 10.033, -4.257], [2.007, 6.02, -4.257], [-2.007, 6.02, -4.257], [-6.02, 14.047, -4.257], [2.007, 2.007, -4.257], [-6.02, 8.027, -2.838], [-6.02, 12.04, -2.838], [-2.007, 4.013, -2.838], [-2.007, 8.027, -2.838], [-10.033, 12.04, -2.838], [2.007, 4.013, -2.838], [0.0, 8.027, -1.419], [-4.013, 8.027, -1.419], [4.013, 4.013, -1.419], [0.0, 4.013, -1.419], [-4.013, 12.04, -1.419], [-8.027, 12.04, -1.419], [-4.013, 6.02, 0.0], [-4.013, 10.033, 0.0], [0.0, 2.007, 0.0], [0.0, 6.02, 0.0], [-8.027, 10.033, 0.0], [-8.027, 14.047, 0.0], [2.007, 6.02, 1.419], [-2.007, 6.02, 1.419], [-6.02, 14.047, 1.419], [2.007, 2.007, 1.419], [-2.007, 10.033, 1.419], [-6.02, 10.033, 1.419], [-2.007, 4.013, 2.838], [-2.007, 8.027, 2.838], [-10.033, 12.04, 2.838], [2.007, 4.013, 2.838], [-6.02, 8.027, 2.838], [-6.02, 12.04, 2.838], [4.013, 4.013, 4.257], [0.0, 4.013, 4.257], [-4.013, 12.04, 4.257], [-8.027, 12.04, 4.257], [0.0, 8.027, 4.257], [-4.013, 8.027, 4.257], [0.002, 2.006, 5.705], [0.018, 6.025, 5.658], [-8.051, 10.034, 5.717], [-8.042, 14.04, 5.661], [-3.993, 6.018, 5.714], [-4.018, 10.034, 5.627], [-2.055, 10.016, 7.064], [-5.978, 10.05, 7.07], [-2.025, 2.086, 7.12], [-1.931, 6.064, 7.126], [-10.013, 13.96, 7.124], [-6.096, 13.998, 7.136], [-6.024, 8.025, 8.442], [2.011, 4.009, 8.413], [-1.967, 8.068, 8.577], [-6.067, 11.994, 8.59], [-2.011, 4.094, 8.631], [-10.029, 11.954, 8.646], [-8.01, 8.48, 9.892], [-4.033, 7.565, 9.883], [-4.013, 4.826, 9.968], [0.134, 3.972, 9.932], [3.879, 4.021, 9.949], [-8.031, 11.226, 9.997], [-10.466, 12.467, 11.785], [-1.568, 3.55, 11.762], [-4.989, 8.994, 11.918], [-7.057, 7.039, 11.92], [-8.532, 14.51, 12.002], [0.993, 2.945, 12.038], [-7.548, 9.586, 12.181], [0.507, 5.523, 11.974], [-4.496, 6.443, 12.165], [-0.992, 1.035, 12.044], [-5.51, 11.509, 12.185], [-2.522, 8.533, 12.176], [-1.965, 6.045, 12.149], [-0.092, 7.916, 12.146], [-6.062, 13.992, 12.214], [-7.939, 12.121, 12.195], [-11.502, 11.571, 14.032], [-9.56, 13.486, 14.082], [-0.529, 4.447, 14.002], [-4.011, 10.014, 14.184], [-6.02, 8.01, 14.182], [-2.478, 2.523, 14.047], [2.008, 3.992, 14.17], [-8.504, 8.515, 14.329], [0.002, 1.987, 14.153], [-3.022, 4.982, 14.221], [-9.013, 11.034, 14.285], [-3.538, 7.499, 14.324], [-1.032, 6.98, 14.264], [-6.528, 10.519, 14.364], [-5.506, 5.499, 14.359], [-7.0, 13.054, 14.324], [-4.529, 6.514, 16.462], [-7.521, 9.509, 16.47], [-10.538, 12.517, 16.297], [-1.503, 3.496, 16.251], [-4.015, 4.003, 16.369], [-7.037, 6.999, 16.35], [-10.019, 10.016, 16.48], [-1.008, 0.99, 16.323], [1.004, 2.988, 16.324], [-2.031, 5.997, 16.389], [-5.01, 9.027, 16.353], [-8.026, 12.024, 16.457], [0.495, 5.498, 16.23], [-2.518, 8.512, 16.454], [-5.513, 11.522, 16.458], [-8.524, 14.536, 16.28], [-4.0, 10.001, 18.556], [-7.023, 13.024, 18.595], [2.013, 3.986, 18.443], [-1.003, 7.002, 18.502], [-3.51, 7.497, 18.635], [-6.507, 10.514, 18.616], [-9.525, 13.513, 18.438], [-0.497, 4.495, 18.377], [-2.506, 2.485, 18.377], [-5.508, 5.493, 18.642], [-8.528, 8.494, 18.607], [-11.529, 11.515, 18.448], [-3.01, 4.99, 18.498], [-6.014, 8.004, 18.545], [-9.018, 11.012, 18.605], [0.007, 1.982, 18.464], [-7.527, 9.502, 20.74], [-10.53, 12.518, 20.613], [-1.48, 3.483, 20.537], [-4.517, 6.503, 20.781], [-7.023, 7.003, 20.682], [-10.04, 10.015, 20.789], [-0.999, 0.966, 20.62], [-3.989, 3.997, 20.615], [-2.014, 5.987, 20.62], [-5.017, 9.021, 20.69], [-8.02, 12.019, 20.78], [1.026, 2.989, 20.642], [-2.504, 8.504, 20.795], [-5.514, 11.526, 20.761], [-8.523, 14.517, 20.632], [0.507, 5.484, 20.538]]}}, {"contact_face": "(100)", "contact_strains_percent": [-5.1, -5.1], "area_angstrom2": 80.5, "formula": "Al22Cu40Ge81Ti28", "electron_barrier_eV": 0.4, "hole_barrier_eV": 0.25, "interface_energy_J_per_m2": 0.89, "rough_electron_barriers_at_the_semiconductors_upper_and_lower_faces_from_the_field_in_its_middle_eV": [0.48, 0.32], "k_mesh": [4, 4, 1], "largest_force_eV_per_angstrom": 0.074, "relaxation_settled": true, "thickest_mixed_layer_angstrom": 2.6, "contact_atoms": 90, "contact_atoms_over_3.6_angstrom_from_the_semiconductors": 56, "structure_from_the_learned_potential": {"lattice_angstrom": [[4.013, 8.027, 0.0], [-8.027, 4.013, 0.0], [-0.521, 2.744, 37.613]], "species": ["Al", "Al", "Ti", "Ti", "Al", "Ti", "Ti", "Al", "Ti", "Al", "Cu", "Cu", "Cu", "Cu", "Cu", "Cu", "Cu", "Cu", "Cu", "Cu", "Ge", "Al", "Ti", "Ge", "Ge", "Ti", "Al", "Ti", "Ti", "Ti", "Ge", "Ge", "Ge", "Ge", "Ti", "Ge", "Ge", "Ge", "Ge", "Ge", "Ge", "Ge", "Ge", "Ge", "Ge", "Ge", "Ge", "Ge", "Ge", "Ge", "Ge", "Ge", "Ge", "Ge", "Ge", "Ge", "Ge", "Ge", "Ge", "Ge", "Ge", "Ge", "Ge", "Ge", "Ge", "Ge", "Ge", "Ge", "Ge", "Ge", "Ge", "Ge", "Ge", "Ge", "Ge", "Ge", "Ge", "Ge", "Ge", "Ge", "Ge", "Ge", "Ge", "Ge", "Ge", "Ge", "Ge", "Ge", "Ge", "Ge", "Ge", "Ge", "Ge", "Ge", "Ge", "Ge", "Ge", "Ge", "Ge", "Ge", "Ge", "Ge", "Ge", "Ge", "Ti", "Ti", "Ge", "Ge", "Ge", "Ge", "Ge", "Ti", "Ti", "Ti", "Al", "Al", "Al", "Ti", "Ti", "Al", "Al", "Cu", "Cu", "Cu", "Cu", "Cu", "Cu", "Cu", "Cu", "Cu", "Cu", "Al", "Ti", "Ti", "Al", "Ti", "Ti", "Ti", "Al", "Al", "Al", "Cu", "Cu", "Cu", "Cu", "Cu", "Cu", "Cu", "Cu", "Cu", "Cu", "Ti", "Ti", "Ti", "Ti", "Ti", "Al", "Al", "Al", "Al", "Al", "Cu", "Cu", "Cu", "Cu", "Cu", "Cu", "Cu", "Cu", "Cu", "Cu"], "cartesian_positions_angstrom": [[1.109, 4.41, -14.994], [-1.196, 7.664, -14.974], [1.55, 7.272, -14.968], [0.714, 1.601, -14.956], [-2.047, 2.036, -14.951], [-4.077, 8.035, -14.935], [-1.63, 4.786, -14.913], [-3.676, 10.866, -14.885], [-4.811, 2.487, -14.88], [-4.434, 5.232, -14.854], [2.593, 5.61, -13.399], [-2.347, 9.235, -13.386], [-2.651, 6.464, -13.384], [-5.813, 6.852, -13.369], [-0.036, 6.013, -13.296], [3.053, 8.501, -13.262], [-6.096, 4.057, -13.248], [0.382, 8.895, -13.246], [-0.441, 3.186, -13.19], [-3.051, 3.541, -13.126], [-4.058, 8.051, -11.984], [-4.787, 2.491, -11.823], [-4.332, 5.443, -11.755], [0.647, 1.543, -11.7], [1.395, 7.253, -11.74], [-3.794, 10.686, -11.704], [-1.458, 4.811, -11.667], [-1.341, 7.713, -11.413], [1.334, 4.38, -11.376], [-2.002, 1.897, -11.08], [-2.174, 10.156, -9.783], [-5.74, 5.909, -9.727], [-2.71, 5.936, -9.751], [2.664, 6.183, -9.726], [-0.005, 6.08, -9.517], [-1.944, 3.681, -8.854], [2.031, 8.394, -8.715], [1.96, 4.018, -8.547], [-1.972, 8.054, -8.553], [-6.009, 4.002, -8.238], [-0.07, 4.02, -7.181], [0.071, 8.016, -7.166], [-3.843, 3.957, -7.123], [-4.015, 8.036, -7.119], [3.903, 8.092, -7.056], [0.006, 10.009, -5.68], [-3.993, 5.989, -5.702], [-4.03, 10.059, -5.682], [-0.004, 2.056, -5.663], [-0.003, 6.017, -5.71], [2.007, 6.02, -4.257], [-2.007, 2.007, -4.257], [-2.007, 6.02, -4.257], [-2.007, 10.033, -4.257], [-6.02, 6.02, -4.257], [2.007, 8.027, -2.838], [-2.007, 4.013, -2.838], [-2.007, 8.027, -2.838], [-6.02, 4.013, -2.838], [-6.02, 8.027, -2.838], [-4.013, 8.027, -1.419], [0.0, 0.0, -1.419], [0.0, 4.013, -1.419], [0.0, 8.027, -1.419], [-4.013, 4.013, -1.419], [-4.013, 10.033, 0.0], [0.0, 2.007, 0.0], [0.0, 6.02, 0.0], [0.0, 10.033, 0.0], [-4.013, 6.02, 0.0], [-2.007, 6.02, 1.419], [-2.007, 10.033, 1.419], [-6.02, 6.02, 1.419], [2.007, 6.02, 1.419], [-2.007, 2.007, 1.419], [-2.007, 8.027, 2.838], [-6.02, 4.013, 2.838], [-6.02, 8.027, 2.838], [2.007, 8.027, 2.838], [-2.007, 4.013, 2.838], [0.0, 4.013, 4.257], [0.0, 8.027, 4.257], [-4.013, 4.013, 4.257], [-4.013, 8.027, 4.257], [0.0, 0.0, 4.257], [0.015, 6.017, 5.67], [0.03, 10.042, 5.726], [-4.029, 6.023, 5.685], [-4.0, 10.007, 5.68], [-0.04, 2.019, 5.67], [-6.083, 6.025, 7.082], [-1.992, 5.94, 7.065], [-2.012, 10.002, 7.121], [2.02, 6.025, 7.113], [-1.965, 2.038, 7.205], [-6.286, 4.016, 8.471], [-1.855, 7.92, 8.498], [1.954, 3.989, 8.583], [2.086, 8.003, 8.596], [-1.909, 4.049, 8.671], [-4.176, 3.968, 9.592], [-3.937, 7.828, 9.814], [0.124, 7.823, 10.042], [-0.039, 0.052, 10.239], [1.84, 5.761, 10.797], [-1.051, 5.585, 10.87], [1.012, 3.317, 10.941], [-0.323, 10.019, 11.066], [-3.809, 5.806, 11.173], [-3.43, 9.818, 11.169], [-1.56, 3.129, 11.412], [-0.053, 1.463, 12.603], [-4.958, 7.951, 12.743], [0.53, 7.232, 12.824], [0.269, 4.483, 13.112], [3.295, 6.75, 13.129], [-2.158, 7.564, 13.153], [-1.827, 10.313, 13.132], [-2.517, 4.86, 13.184], [-5.355, 5.119, 13.141], [-2.977, 1.996, 13.253], [1.425, 2.767, 14.559], [-7.081, 4.025, 14.59], [2.274, 8.422, 14.591], [-1.236, 3.081, 14.632], [1.831, 5.552, 14.673], [-3.505, 9.121, 14.697], [-3.861, 6.457, 14.72], [-4.183, 3.583, 14.725], [-0.528, 8.734, 14.732], [-0.861, 6.03, 14.757], [-1.801, 10.392, 16.239], [3.439, 6.8, 16.256], [-5.425, 5.178, 16.263], [-2.559, 4.774, 16.269], [-2.939, 1.969, 16.282], [-2.178, 7.582, 16.287], [0.247, 4.342, 16.285], [-0.154, 1.556, 16.305], [0.682, 7.197, 16.323], [-5.025, 7.977, 16.325], [-0.572, 8.812, 17.868], [-6.993, 3.95, 17.889], [-1.358, 3.164, 17.903], [-3.794, 6.362, 17.858], [1.854, 5.585, 17.895], [-4.2, 3.565, 17.852], [1.438, 2.758, 17.917], [-0.956, 5.969, 17.869], [-3.384, 9.215, 17.864], [2.263, 8.383, 17.915], [-2.587, 4.774, 19.457], [-4.967, 7.989, 19.48], [0.642, 7.182, 19.482], [-1.784, 10.398, 19.497], [-0.154, 1.548, 19.498], [-2.179, 7.588, 19.446], [3.458, 6.775, 19.529], [-2.988, 1.965, 19.472], [-5.386, 5.174, 19.479], [0.243, 4.368, 19.482], [-4.184, 3.604, 21.063], [1.457, 2.765, 21.094], [-0.985, 5.966, 21.028], [-3.361, 9.154, 21.123], [2.24, 8.396, 21.09], [-3.772, 6.393, 21.066], [1.842, 5.538, 21.091], [-0.585, 8.773, 21.064], [-6.967, 4.009, 21.143], [-1.379, 3.16, 21.041]]}, "structure_relaxed_in_r2scan": {"lattice_angstrom": [[4.013, 8.027, 0.0], [-8.027, 4.013, 0.0], [-0.531, 2.739, 37.677]], "species": ["Al", "Al", "Ti", "Ti", "Al", "Ti", "Ti", "Al", "Ti", "Al", "Cu", "Cu", "Cu", "Cu", "Cu", "Cu", "Cu", "Cu", "Cu", "Cu", "Ge", "Al", "Ti", "Ge", "Ge", "Ti", "Al", "Ti", "Ti", "Ti", "Ge", "Ge", "Ge", "Ge", "Ti", "Ge", "Ge", "Ge", "Ge", "Ge", "Ge", "Ge", "Ge", "Ge", "Ge", "Ge", "Ge", "Ge", "Ge", "Ge", "Ge", "Ge", "Ge", "Ge", "Ge", "Ge", "Ge", "Ge", "Ge", "Ge", "Ge", "Ge", "Ge", "Ge", "Ge", "Ge", "Ge", "Ge", "Ge", "Ge", "Ge", "Ge", "Ge", "Ge", "Ge", "Ge", "Ge", "Ge", "Ge", "Ge", "Ge", "Ge", "Ge", "Ge", "Ge", "Ge", "Ge", "Ge", "Ge", "Ge", "Ge", "Ge", "Ge", "Ge", "Ge", "Ge", "Ge", "Ge", "Ge", "Ge", "Ge", "Ge", "Ge", "Ge", "Ti", "Ti", "Ge", "Ge", "Ge", "Ge", "Ge", "Ti", "Ti", "Ti", "Al", "Al", "Al", "Ti", "Ti", "Al", "Al", "Cu", "Cu", "Cu", "Cu", "Cu", "Cu", "Cu", "Cu", "Cu", "Cu", "Al", "Ti", "Ti", "Al", "Ti", "Ti", "Ti", "Al", "Al", "Al", "Cu", "Cu", "Cu", "Cu", "Cu", "Cu", "Cu", "Cu", "Cu", "Cu", "Ti", "Ti", "Ti", "Ti", "Ti", "Al", "Al", "Al", "Al", "Al", "Cu", "Cu", "Cu", "Cu", "Cu", "Cu", "Cu", "Cu", "Cu", "Cu"], "cartesian_positions_angstrom": [[1.116, 4.426, -14.989], [-1.179, 7.672, -14.982], [1.571, 7.275, -14.992], [0.729, 1.606, -14.95], [-2.034, 2.044, -14.93], [-4.059, 8.041, -14.939], [-1.626, 4.81, -14.935], [-3.659, 10.867, -14.89], [-4.803, 2.493, -14.897], [-4.417, 5.241, -14.858], [2.606, 5.632, -13.396], [-2.308, 9.239, -13.379], [-2.621, 6.478, -13.372], [-5.814, 6.867, -13.364], [-0.022, 6.034, -13.294], [3.053, 8.48, -13.24], [-6.083, 4.07, -13.236], [0.384, 8.893, -13.242], [-0.418, 3.215, -13.183], [-3.024, 3.563, -13.104], [-4.032, 8.066, -12.002], [-4.755, 2.517, -11.832], [-4.32, 5.497, -11.738], [0.649, 1.554, -11.732], [1.378, 7.274, -11.72], [-3.764, 10.663, -11.692], [-1.44, 4.814, -11.657], [-1.338, 7.707, -11.369], [1.358, 4.432, -11.348], [-1.988, 1.885, -11.009], [-2.107, 10.119, -9.813], [-5.806, 5.908, -9.75], [-2.677, 5.938, -9.748], [2.682, 6.195, -9.73], [0.038, 6.054, -9.45], [-2.002, 3.692, -8.813], [2.021, 8.368, -8.695], [1.864, 4.0, -8.555], [-1.943, 8.042, -8.537], [-6.023, 3.982, -8.266], [-0.136, 3.986, -7.127], [0.082, 8.023, -7.12], [-3.879, 3.967, -7.101], [-4.045, 8.036, -7.158], [3.9, 8.059, -7.053], [0.004, 10.022, -5.664], [-3.998, 6.006, -5.706], [-4.033, 10.037, -5.685], [-0.005, 2.016, -5.65], [-0.005, 6.004, -5.693], [2.007, 6.02, -4.257], [-2.007, 2.007, -4.257], [-2.007, 6.02, -4.257], [-2.007, 10.033, -4.257], [-6.02, 6.02, -4.257], [2.007, 8.027, -2.838], [-2.007, 4.013, -2.838], [-2.007, 8.027, -2.838], [-6.02, 4.013, -2.838], [-6.02, 8.027, -2.838], [-4.013, 8.027, -1.419], [0.0, 0.0, -1.419], [0.0, 4.013, -1.419], [0.0, 8.027, -1.419], [-4.013, 4.013, -1.419], [-4.013, 10.033, 0.0], [0.0, 2.007, 0.0], [0.0, 6.02, 0.0], [0.0, 10.033, 0.0], [-4.013, 6.02, 0.0], [-2.007, 6.02, 1.419], [-2.007, 10.033, 1.419], [-6.02, 6.02, 1.419], [2.007, 6.02, 1.419], [-2.007, 2.007, 1.419], [-2.007, 8.027, 2.838], [-6.02, 4.013, 2.838], [-6.02, 8.027, 2.838], [2.007, 8.027, 2.838], [-2.007, 4.013, 2.838], [0.0, 4.013, 4.257], [0.0, 8.027, 4.257], [-4.013, 4.013, 4.257], [-4.013, 8.027, 4.257], [0.0, 0.0, 4.257], [-0.006, 6.018, 5.67], [0.02, 10.041, 5.717], [-4.048, 6.028, 5.668], [-4.018, 10.0, 5.676], [-0.037, 2.014, 5.655], [-6.089, 6.003, 7.071], [-2.03, 5.952, 7.046], [-2.024, 10.007, 7.104], [1.999, 6.022, 7.109], [-1.967, 2.054, 7.164], [-6.261, 3.998, 8.471], [-1.891, 7.932, 8.49], [1.902, 3.975, 8.554], [2.082, 8.022, 8.542], [-1.889, 4.063, 8.609], [-4.137, 3.948, 9.597], [-3.994, 7.836, 9.808], [0.123, 7.814, 10.003], [-0.051, 0.057, 10.193], [1.837, 5.775, 10.774], [-1.043, 5.566, 10.829], [1.059, 3.291, 10.962], [-0.341, 9.973, 11.056], [-3.794, 5.801, 11.173], [-3.435, 9.84, 11.146], [-1.48, 3.165, 11.478], [-0.022, 1.403, 12.56], [-4.912, 7.945, 12.709], [0.542, 7.269, 12.752], [0.301, 4.527, 13.079], [3.297, 6.738, 13.126], [-2.135, 7.589, 13.14], [-1.821, 10.318, 13.098], [-2.508, 4.894, 13.176], [-5.352, 5.113, 13.136], [-2.968, 2.005, 13.222], [1.438, 2.786, 14.52], [-7.073, 3.998, 14.583], [2.268, 8.412, 14.56], [-1.216, 3.081, 14.561], [1.845, 5.552, 14.664], [-3.494, 9.124, 14.696], [-3.855, 6.478, 14.706], [-4.163, 3.592, 14.691], [-0.511, 8.742, 14.715], [-0.837, 6.05, 14.734], [-1.785, 10.396, 16.234], [3.447, 6.8, 16.282], [-5.409, 5.186, 16.262], [-2.547, 4.778, 16.247], [-2.925, 1.98, 16.282], [-2.171, 7.583, 16.304], [0.243, 4.344, 16.287], [-0.15, 1.562, 16.268], [0.695, 7.2, 16.311], [-5.02, 7.983, 16.324], [-0.555, 8.81, 17.875], [-6.986, 3.971, 17.897], [-1.358, 3.167, 17.916], [-3.788, 6.368, 17.88], [1.85, 5.579, 17.912], [-4.187, 3.577, 17.866], [1.442, 2.759, 17.925], [-0.942, 5.971, 17.884], [-3.382, 9.206, 17.885], [2.263, 8.395, 17.924], [-2.576, 4.78, 19.484], [-4.969, 7.988, 19.526], [0.648, 7.183, 19.506], [-1.774, 10.405, 19.496], [-0.157, 1.555, 19.526], [-2.168, 7.589, 19.471], [3.46, 6.779, 19.539], [-2.981, 1.971, 19.5], [-5.381, 5.179, 19.504], [0.247, 4.369, 19.506], [-4.18, 3.608, 21.098], [1.453, 2.768, 21.129], [-0.976, 5.966, 21.073], [-3.355, 9.178, 21.14], [2.247, 8.386, 21.121], [-3.764, 6.389, 21.102], [1.841, 5.551, 21.137], [-0.582, 8.783, 21.088], [-6.967, 3.999, 21.168], [-1.37, 3.17, 21.08]]}}, {"contact_face": "(110)", "contact_strains_percent": [0.7, -5.1], "area_angstrom2": 96.6, "formula": "Al28Cu56Ge96Ti28", "electron_barrier_eV": 0.34, "hole_barrier_eV": 0.31, "interface_energy_J_per_m2": 1.07, "k_mesh": [4, 2, 1], "largest_force_eV_per_angstrom": 0.039, "relaxation_settled": true, "thickest_mixed_layer_angstrom": 0.0, "contact_atoms": 112, "contact_atoms_over_3.6_angstrom_from_the_semiconductors": 80, "structure_from_the_learned_potential": {"lattice_angstrom": [[8.027, 0.0, 0.0], [0.0, 12.04, 0.0], [-1.198, 1.991, 38.241]], "species": ["Ti", "Ti", "Ti", "Ti", "Cu", "Al", "Al", "Cu", "Cu", "Al", "Al", "Cu", "Cu", "Cu", "Cu", "Cu", "Cu", "Cu", "Cu", "Cu", "Al", "Al", "Al", "Al", "Cu", "Cu", "Cu", "Cu", "Ti", "Ti", "Ti", "Ti", "Ge", "Ge", "Ge", "Ge", "Ge", "Ge", "Ge", "Ge", "Ge", "Ge", "Ge", "Ge", "Ge", "Ge", "Ge", "Ge", "Ge", "Ge", "Ge", "Ge", "Ge", "Ge", "Ge", "Ge", "Ge", "Ge", "Ge", "Ge", "Ge", "Ge", "Ge", "Ge", "Ge", "Ge", "Ge", "Ge", "Ge", "Ge", "Ge", "Ge", "Ge", "Ge", "Ge", "Ge", "Ge", "Ge", "Ge", "Ge", "Ge", "Ge", "Ge", "Ge", "Ge", "Ge", "Ge", "Ge", "Ge", "Ge", "Ge", "Ge", "Ge", "Ge", "Ge", "Ge", "Ge", "Ge", "Ge", "Ge", "Ge", "Ge", "Ge", "Ge", "Ge", "Ge", "Ge", "Ge", "Ge", "Ge", "Ge", "Ge", "Ge", "Ge", "Ge", "Ge", "Ge", "Ge", "Ge", "Ge", "Ge", "Ge", "Ge", "Ge", "Ge", "Ge", "Ge", "Ge", "Ti", "Ti", "Ti", "Ti", "Cu", "Cu", "Cu", "Cu", "Al", "Al", "Al", "Al", "Cu", "Cu", "Cu", "Cu", "Cu", "Cu", "Cu", "Cu", "Cu", "Cu", "Cu", "Cu", "Al", "Al", "Al", "Al", "Ti", "Ti", "Ti", "Ti", "Ti", "Ti", "Ti", "Ti", "Al", "Al", "Al", "Al", "Cu", "Cu", "Cu", "Cu", "Cu", "Cu", "Cu", "Cu", "Ti", "Ti", "Ti", "Ti", "Al", "Al", "Al", "Al", "Cu", "Cu", "Cu", "Cu", "Cu", "Cu", "Cu", "Cu", "Ti", "Ti", "Ti", "Ti", "Al", "Al", "Al", "Al", "Cu", "Cu", "Cu", "Cu", "Cu", "Cu", "Cu", "Cu"], "cartesian_positions_angstrom": [[4.624, 4.993, -15.64], [0.611, 4.993, -15.64], [4.624, 11.085, -15.638], [0.61, 11.086, -15.639], [2.621, 0.596, -15.56], [0.609, 8.04, -15.532], [4.622, 8.04, -15.53], [2.622, 3.441, -15.554], [6.634, 0.596, -15.554], [0.606, 2.02, -15.529], [4.619, 2.02, -15.527], [6.635, 3.441, -15.548], [6.638, 9.491, -15.509], [2.624, 6.587, -15.509], [6.637, 6.587, -15.508], [2.623, 9.491, -15.506], [0.594, 6.384, -13.562], [0.592, 9.693, -13.563], [4.606, 6.379, -13.559], [4.604, 9.699, -13.56], [2.592, 5.002, -13.504], [2.589, 11.077, -13.504], [6.605, 11.073, -13.502], [6.608, 5.005, -13.5], [4.583, 3.666, -13.416], [0.568, 3.663, -13.417], [4.581, 0.371, -13.412], [0.565, 0.373, -13.414], [2.55, 2.015, -13.334], [6.562, 2.015, -13.33], [6.668, 8.042, -13.313], [2.661, 8.041, -13.313], [4.394, 2.024, -11.57], [0.382, 2.025, -11.57], [7.914, 9.365, -11.287], [7.907, 6.698, -11.284], [3.902, 9.364, -11.285], [3.895, 6.699, -11.283], [6.313, 2.016, -10.072], [2.3, 2.016, -10.072], [1.915, 9.916, -9.918], [5.929, 9.916, -9.916], [1.908, 6.145, -9.918], [5.922, 6.145, -9.916], [2.053, 12.028, -8.639], [6.066, 12.028, -8.638], [6.065, 4.038, -8.633], [2.052, 4.039, -8.634], [1.952, 8.031, -8.357], [5.966, 8.031, -8.356], [4.049, 0.006, -7.174], [0.036, 0.006, -7.174], [4.048, 4.016, -7.172], [0.035, 4.016, -7.172], [3.969, 8.03, -6.99], [7.983, 8.03, -6.989], [4.015, 2.01, -5.715], [4.014, 5.989, -5.666], [4.015, 10.072, -5.667], [0.002, 2.01, -5.715], [0.001, 5.988, -5.666], [0.002, 10.072, -5.667], [6.02, 10.033, -4.257], [6.02, 2.007, -4.257], [6.02, 6.02, -4.257], [2.007, 10.033, -4.257], [2.007, 2.007, -4.257], [2.007, 6.02, -4.257], [6.02, 12.04, -2.838], [6.02, 4.013, -2.838], [6.02, 8.027, -2.838], [2.007, 12.04, -2.838], [2.007, 4.013, -2.838], [2.007, 8.027, -2.838], [0.0, 8.027, -1.419], [0.0, 0.0, -1.419], [0.0, 4.013, -1.419], [4.013, 8.027, -1.419], [4.013, 0.0, -1.419], [4.013, 4.013, -1.419], [0.0, 10.033, 0.0], [0.0, 2.007, 0.0], [0.0, 6.02, 0.0], [4.013, 10.033, 0.0], [4.013, 2.007, 0.0], [4.013, 6.02, 0.0], [2.007, 6.02, 1.419], [2.007, 10.033, 1.419], [2.007, 2.007, 1.419], [6.02, 6.02, 1.419], [6.02, 10.033, 1.419], [6.02, 2.007, 1.419], [2.007, 8.027, 2.838], [2.007, 12.04, 2.838], [2.007, 4.013, 2.838], [6.02, 8.027, 2.838], [6.02, 12.04, 2.838], [6.02, 4.013, 2.838], [4.013, 4.013, 4.257], [4.013, 8.027, 4.257], [4.013, 0.0, 4.257], [8.027, 4.013, 4.257], [8.027, 8.027, 4.257], [8.027, 0.0, 4.257], [3.984, 6.019, 5.73], [4.078, 10.033, 5.606], [3.984, 2.006, 5.732], [7.997, 6.019, 5.73], [8.091, 10.033, 5.606], [7.998, 2.006, 5.732], [6.094, 10.031, 6.966], [2.081, 10.03, 6.966], [1.967, 1.988, 7.201], [5.98, 6.032, 7.197], [5.98, 1.988, 7.2], [1.967, 6.032, 7.198], [6.124, 8.13, 8.504], [2.11, 8.129, 8.505], [6.124, 11.929, 8.506], [2.111, 11.928, 8.507], [1.717, 4.011, 8.642], [5.73, 4.011, 8.642], [0.124, 11.364, 9.867], [4.138, 11.364, 9.868], [0.123, 8.682, 9.869], [4.137, 8.682, 9.87], [3.634, 4.011, 10.141], [7.647, 4.01, 10.142], [1.359, 10.029, 11.891], [5.373, 10.029, 11.892], [1.468, 4.009, 11.902], [5.482, 4.008, 11.902], [3.447, 2.365, 11.994], [7.461, 2.365, 11.994], [3.449, 5.653, 11.997], [7.461, 5.654, 11.996], [5.437, 6.998, 12.082], [5.436, 1.025, 12.08], [1.423, 1.025, 12.081], [1.424, 6.996, 12.085], [7.435, 11.682, 12.144], [3.421, 11.682, 12.144], [7.435, 8.376, 12.145], [3.421, 8.378, 12.146], [1.392, 11.481, 14.085], [1.391, 8.581, 14.088], [5.404, 8.577, 14.089], [5.405, 11.485, 14.086], [5.407, 5.433, 14.121], [1.394, 5.43, 14.125], [1.393, 2.59, 14.127], [5.406, 2.586, 14.128], [3.408, 4.011, 14.111], [7.419, 4.011, 14.111], [7.417, 10.031, 14.116], [3.406, 10.031, 14.117], [3.401, 1.037, 14.22], [7.417, 1.037, 14.22], [3.402, 6.984, 14.222], [7.418, 6.984, 14.222], [5.421, 10.031, 16.257], [5.42, 4.012, 16.276], [1.408, 10.031, 16.257], [1.406, 4.01, 16.277], [1.404, 7.023, 16.275], [1.404, 1.0, 16.274], [5.418, 7.022, 16.274], [5.418, 1.0, 16.274], [3.413, 11.544, 16.296], [3.413, 5.518, 16.317], [7.426, 11.544, 16.296], [7.428, 5.518, 16.317], [7.427, 2.503, 16.316], [7.427, 8.518, 16.297], [3.415, 2.503, 16.316], [3.414, 8.518, 16.297], [3.414, 7.03, 18.411], [3.414, 0.993, 18.41], [7.427, 7.03, 18.41], [7.427, 0.993, 18.41], [7.427, 4.011, 18.412], [7.427, 10.032, 18.412], [3.413, 4.011, 18.412], [3.414, 10.032, 18.413], [1.406, 8.565, 18.411], [1.406, 2.53, 18.409], [5.42, 8.565, 18.41], [5.42, 2.532, 18.409], [5.421, 11.496, 18.411], [5.421, 5.49, 18.41], [1.408, 11.496, 18.411], [1.408, 5.491, 18.408], [1.408, 4.012, 20.535], [1.408, 10.031, 20.562], [5.421, 4.011, 20.538], [5.42, 10.03, 20.562], [5.423, 1.0, 20.546], [5.423, 7.022, 20.547], [1.41, 0.998, 20.546], [1.41, 7.023, 20.546], [7.427, 5.519, 20.509], [7.428, 11.544, 20.53], [3.414, 5.519, 20.509], [3.416, 11.545, 20.53], [3.416, 8.517, 20.531], [3.414, 2.502, 20.511], [7.43, 8.517, 20.53], [7.428, 2.502, 20.51]]}, "structure_relaxed_in_r2scan": {"lattice_angstrom": [[8.027, 0.0, 0.0], [0.0, 12.04, 0.0], [-1.184, 1.995, 38.248]], "species": ["Ti", "Ti", "Ti", "Ti", "Cu", "Al", "Al", "Cu", "Cu", "Al", "Al", "Cu", "Cu", "Cu", "Cu", "Cu", "Cu", "Cu", "Cu", "Cu", "Al", "Al", "Al", "Al", "Cu", "Cu", "Cu", "Cu", "Ti", "Ti", "Ti", "Ti", "Ge", "Ge", "Ge", "Ge", "Ge", "Ge", "Ge", "Ge", "Ge", "Ge", "Ge", "Ge", "Ge", "Ge", "Ge", "Ge", "Ge", "Ge", "Ge", "Ge", "Ge", "Ge", "Ge", "Ge", "Ge", "Ge", "Ge", "Ge", "Ge", "Ge", "Ge", "Ge", "Ge", "Ge", "Ge", "Ge", "Ge", "Ge", "Ge", "Ge", "Ge", "Ge", "Ge", "Ge", "Ge", "Ge", "Ge", "Ge", "Ge", "Ge", "Ge", "Ge", "Ge", "Ge", "Ge", "Ge", "Ge", "Ge", "Ge", "Ge", "Ge", "Ge", "Ge", "Ge", "Ge", "Ge", "Ge", "Ge", "Ge", "Ge", "Ge", "Ge", "Ge", "Ge", "Ge", "Ge", "Ge", "Ge", "Ge", "Ge", "Ge", "Ge", "Ge", "Ge", "Ge", "Ge", "Ge", "Ge", "Ge", "Ge", "Ge", "Ge", "Ge", "Ge", "Ge", "Ge", "Ti", "Ti", "Ti", "Ti", "Cu", "Cu", "Cu", "Cu", "Al", "Al", "Al", "Al", "Cu", "Cu", "Cu", "Cu", "Cu", "Cu", "Cu", "Cu", "Cu", "Cu", "Cu", "Cu", "Al", "Al", "Al", "Al", "Ti", "Ti", "Ti", "Ti", "Ti", "Ti", "Ti", "Ti", "Al", "Al", "Al", "Al", "Cu", "Cu", "Cu", "Cu", "Cu", "Cu", "Cu", "Cu", "Ti", "Ti", "Ti", "Ti", "Al", "Al", "Al", "Al", "Cu", "Cu", "Cu", "Cu", "Cu", "Cu", "Cu", "Cu", "Ti", "Ti", "Ti", "Ti", "Al", "Al", "Al", "Al", "Cu", "Cu", "Cu", "Cu", "Cu", "Cu", "Cu", "Cu"], "cartesian_positions_angstrom": [[4.598, 5.003, -15.657], [0.584, 5.003, -15.657], [4.598, 11.069, -15.656], [0.584, 11.069, -15.656], [2.599, 0.591, -15.574], [0.6, 8.036, -15.528], [4.613, 8.037, -15.527], [2.599, 3.442, -15.571], [6.612, 0.591, -15.572], [0.584, 2.016, -15.523], [4.597, 2.016, -15.522], [6.612, 3.442, -15.569], [6.625, 9.481, -15.486], [2.611, 6.592, -15.486], [6.625, 6.592, -15.486], [2.611, 9.48, -15.485], [0.562, 6.381, -13.56], [0.562, 9.691, -13.559], [4.575, 6.38, -13.56], [4.574, 9.692, -13.558], [2.556, 4.985, -13.516], [2.556, 11.088, -13.517], [6.57, 11.087, -13.516], [6.57, 4.986, -13.515], [4.547, 3.654, -13.424], [0.533, 3.652, -13.426], [4.547, 0.378, -13.422], [0.533, 0.379, -13.423], [2.523, 2.015, -13.318], [6.535, 2.015, -13.317], [6.664, 8.036, -13.283], [2.651, 8.036, -13.283], [4.377, 2.016, -11.573], [0.364, 2.016, -11.573], [7.947, 9.344, -11.259], [7.945, 6.719, -11.261], [3.934, 9.344, -11.259], [3.932, 6.719, -11.26], [6.308, 2.012, -10.081], [2.294, 2.012, -10.08], [1.945, 9.922, -9.918], [5.958, 9.922, -9.918], [1.943, 6.139, -9.92], [5.956, 6.138, -9.92], [2.048, 12.029, -8.628], [6.062, 12.029, -8.628], [6.061, 4.032, -8.626], [2.048, 4.032, -8.626], [1.977, 8.029, -8.366], [5.991, 8.029, -8.366], [4.046, 0.008, -7.168], [0.032, 0.008, -7.168], [4.045, 4.01, -7.166], [0.032, 4.01, -7.166], [3.987, 8.029, -7.0], [8.0, 8.029, -7.0], [4.012, 2.008, -5.713], [4.019, 5.988, -5.67], [4.019, 10.069, -5.671], [-0.002, 2.008, -5.713], [0.006, 5.988, -5.67], [0.006, 10.069, -5.671], [6.02, 10.033, -4.257], [6.02, 2.007, -4.257], [6.02, 6.02, -4.257], [2.007, 10.033, -4.257], [2.007, 2.007, -4.257], [2.007, 6.02, -4.257], [6.02, 12.04, -2.838], [6.02, 4.013, -2.838], [6.02, 8.027, -2.838], [2.007, 12.04, -2.838], [2.007, 4.013, -2.838], [2.007, 8.027, -2.838], [0.0, 8.027, -1.419], [0.0, 0.0, -1.419], [0.0, 4.013, -1.419], [4.013, 8.027, -1.419], [4.013, 0.0, -1.419], [4.013, 4.013, -1.419], [0.0, 10.033, 0.0], [0.0, 2.007, 0.0], [0.0, 6.02, 0.0], [4.013, 10.033, 0.0], [4.013, 2.007, 0.0], [4.013, 6.02, 0.0], [2.007, 6.02, 1.419], [2.007, 10.033, 1.419], [2.007, 2.007, 1.419], [6.02, 6.02, 1.419], [6.02, 10.033, 1.419], [6.02, 2.007, 1.419], [2.007, 8.027, 2.838], [2.007, 12.04, 2.838], [2.007, 4.013, 2.838], [6.02, 8.027, 2.838], [6.02, 12.04, 2.838], [6.02, 4.013, 2.838], [4.013, 4.013, 4.257], [4.013, 8.027, 4.257], [4.013, 0.0, 4.257], [8.027, 4.013, 4.257], [8.027, 8.027, 4.257], [8.027, 0.0, 4.257], [3.984, 6.017, 5.724], [4.047, 10.033, 5.61], [3.985, 2.009, 5.724], [7.998, 6.017, 5.724], [8.06, 10.033, 5.61], [7.998, 2.009, 5.724], [6.056, 10.032, 6.968], [2.043, 10.032, 6.968], [1.969, 1.994, 7.188], [5.982, 6.03, 7.187], [5.982, 1.994, 7.188], [1.969, 6.03, 7.187], [6.09, 8.126, 8.503], [2.077, 8.126, 8.503], [6.09, 11.937, 8.503], [2.077, 11.937, 8.503], [1.719, 4.012, 8.648], [5.732, 4.012, 8.648], [0.089, 11.348, 9.842], [4.102, 11.348, 9.842], [0.089, 8.712, 9.843], [4.102, 8.712, 9.843], [3.647, 4.012, 10.144], [7.661, 4.012, 10.144], [1.356, 10.031, 11.866], [5.37, 10.031, 11.866], [1.487, 4.011, 11.892], [5.5, 4.011, 11.891], [3.475, 2.374, 11.998], [7.489, 2.374, 11.999], [3.476, 5.648, 12.002], [7.488, 5.648, 12.001], [5.465, 6.982, 12.09], [5.465, 1.041, 12.091], [1.452, 1.041, 12.091], [1.452, 6.982, 12.092], [7.459, 11.684, 12.14], [3.446, 11.684, 12.14], [7.459, 8.378, 12.14], [3.445, 8.378, 12.141], [1.396, 11.476, 14.064], [1.396, 8.586, 14.064], [5.409, 8.585, 14.065], [5.409, 11.478, 14.065], [5.421, 5.437, 14.141], [1.408, 5.435, 14.142], [1.408, 2.587, 14.143], [5.421, 2.585, 14.144], [3.423, 4.011, 14.099], [7.435, 4.011, 14.099], [7.42, 10.031, 14.108], [3.408, 10.031, 14.108], [3.422, 1.025, 14.233], [7.436, 1.025, 14.233], [3.421, 6.997, 14.234], [7.436, 6.997, 14.234], [5.432, 10.031, 16.257], [5.424, 4.012, 16.298], [1.418, 10.031, 16.256], [1.411, 4.011, 16.298], [1.413, 7.026, 16.275], [1.413, 0.997, 16.275], [5.426, 7.025, 16.275], [5.426, 0.997, 16.275], [3.426, 11.537, 16.3], [3.42, 5.515, 16.31], [7.439, 11.537, 16.3], [7.434, 5.515, 16.309], [7.433, 2.507, 16.308], [7.439, 8.526, 16.3], [3.421, 2.507, 16.309], [3.426, 8.526, 16.3], [3.416, 7.029, 18.413], [3.416, 0.994, 18.413], [7.429, 7.028, 18.412], [7.429, 0.994, 18.413], [7.429, 4.011, 18.412], [7.429, 10.032, 18.413], [3.416, 4.011, 18.412], [3.416, 10.032, 18.413], [1.409, 8.563, 18.412], [1.409, 2.524, 18.411], [5.423, 8.563, 18.412], [5.422, 2.524, 18.411], [5.423, 11.499, 18.412], [5.423, 5.499, 18.411], [1.409, 11.499, 18.412], [1.409, 5.499, 18.41], [1.409, 4.012, 20.524], [1.402, 10.032, 20.57], [5.422, 4.012, 20.525], [5.415, 10.031, 20.57], [5.42, 0.997, 20.549], [5.42, 7.026, 20.549], [1.406, 0.996, 20.549], [1.407, 7.026, 20.549], [7.426, 5.515, 20.517], [7.42, 11.536, 20.527], [3.412, 5.515, 20.517], [3.407, 11.536, 20.527], [3.407, 8.527, 20.526], [3.412, 2.507, 20.519], [7.421, 8.527, 20.526], [7.426, 2.508, 20.518]]}}], "notes_on_the_results": {"notes": ["at electron barriers under 0.28 eV the Fermi level is inside r²SCAN's own conduction band, whose electrons may hold the barrier up", "in 1 of its 4 cells the two crystals have mixed, so the interface isn't abrupt: the barrier there is that of the mixed layer found, and not of the contact's own crystal and face, and the interface energy includes the heat of that reaction, as far as this thin cell and short search let it go", "the search could add or remove atoms at the chemical potentials given, as if from a reservoir, and the interface energy includes what that gained; had the two crystals been their only source, with pure elements left over, the same cells would give 1.21 J/m², or less if those elements reacted in turn"]}, "run_times": ["structure search with the learned potential PET-MAD, 5 runs (132 to 208 atoms): 642 to 1,107 s each on 16 vCPUs (AMD EPYC).", "r²SCAN relaxation in our DFT code, 2 runs (132 to 171 atoms): 130 to 228 s each on 16 vCPUs (AMD EPYC, Intel Xeon).", "r²SCAN single point in our DFT code (132 atoms): 630 s on 16 vCPUs (AMD EPYC).", "r²SCAN relaxation in our DFT code, 2 runs (204 to 208 atoms): 189 to 213 s each on 60 vCPUs (AMD EPYC, Intel Xeon).", "r²SCAN single point in our DFT code, 3 runs (171 to 208 atoms): 168 to 316 s each on 60 vCPUs (AMD EPYC, Intel Xeon)."]}